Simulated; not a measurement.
{"formula": "CdS", "space_group": "P6_3mc", "property": "an insulator's quasiparticle gap, with spin–orbit coupling", "method": {"name": "G₀W₀ with spin–orbit coupling, starting from the crystal as relaxed in r²SCAN+rVV10", "program": "dft", "run_in": "G₀W₀ with spin–orbit coupling", "as_run": ["G₀W₀ from r²SCAN, by the DFT code, on the structure that r²SCAN+rVV10 relaxed in the DFT code, with the screening's full dependence on frequency and without phonons. Each band edge is then moved as spin–orbit coupling moves it in r²SCAN."], "by_quantity": ["band gap, least direct gap: G₀W₀ from r²SCAN, plus r²SCAN's shift by spin–orbit coupling"], "in_general": "One step of many-body perturbation theory corrects the band edges, usually r²SCAN's. With elements beyond Ni, each then moves as spin–orbit coupling moves it in r²SCAN. Excitons and phonons are left out. On 23 heavy-atom crystals it missed measured gaps by 0.2 eV on average and 0.9 at worst, mostly too wide. Beyond those, CsF's was 0.8 too narrow. Copper's filled d levels make gaps about 1 eV too narrow, probably partly because our basis is incomplete. The DFT code calculates the quasiparticle levels, and r²SCAN's with and without the coupling. Our own scripts extrapolate the first in plane waves and k-points, interpolate them onto the crystal's denser bands, and add the coupling's effect.", "caveats": ["No parameter was fitted to measurement, but r²SCAN is G₀W₀'s usual start here because it came nearest to measured gaps in tests, which may have included this crystal."]}, "notes": ["G₀W₀ from r²SCAN, by the DFT code, on the structure that r²SCAN+rVV10 relaxed in the DFT code, with the screening's full dependence on frequency and without phonons. Each band edge is then moved as spin–orbit coupling moves it in r²SCAN."], "structure": {"cell": {"a": 4.146, "c": 6.731}, "sites": [["Cd", "2b", "1/3", "2/3", 0], ["S", "2b", "1/3", "2/3", 0.3773]], "relaxed_in": "r²SCAN+rVV10", "starting_structure": "a measured one from the Crystallography Open Database"}, "values": {"band_gap_by_G₀W₀_plus_r²SCAN's_shift_by_spin–orbit_coupling_in_eV": 2.47, "least_direct_gap_by_G₀W₀_plus_r²SCAN's_shift_by_spin–orbit_coupling_in_eV": 2.47, "excess_of_the_least_direct_gap_over_the_band_gap_by_G₀W₀_plus_r²SCAN's_shift_by_spin–orbit_coupling_in_eV": 0}, "notes_on_the_results": {"notes": ["Band gap in G₀W₀, with spin–orbit coupling: 2.47 eV, direct, at Γ. Without the coupling the band gap is 2.48 eV. The steps and the error that follow are of that gap.", "In r²SCAN without rVV10, G₀W₀'s two edge states lie 1.67 eV apart. With bare exact exchange in place of r²SCAN's exchange and correlation they would lie 7.9 eV apart, so screening takes back 5.4 eV. The quasiparticles' weights Z are 0.77 at the top and 0.81 at the bottom.", "Convergence: 144 k-points, with the screening and the empty bands cut off at 100 eV, give an unconverged 2.27 eV. Extrapolating the mesh, from 64 and 144 points, changes that by +0.03 eV. Extrapolating the basis, by runs with harder PAW files and cutoffs of up to 400 eV on a coarser mesh, and by a remainder that is fitted to higher cutoffs in small cells, changes it by +0.19 eV. The numerical error is about ±0.06 eV, mostly from the basis."], "on_the_method": {"caveats": ["The numerical error is about ±0.06 eV, mostly from the basis."], "uncertainty_of_the_calculation": {"band gap": "0.06 eV"}}}, "run_times": {"this_calculation": ["G₀W₀@r²SCAN quasiparticle energies with their ground state, 6 runs (4 atoms): from 7 s (2×2×2 k-mesh, 253 bands, 100 eV screening cutoff) to 10 min (2×2×2 k-mesh, 1,846 bands, 400 eV screening cutoff) on 4 vCPUs (Intel Xeon), summing to 17 min.", "r²SCAN+rVV10 single point with band energies (4 atoms, 144 k-points, bands at 23 k-points): 4 s on 4 vCPUs (Intel Xeon).", "r²SCAN single point, 2 runs (4 atoms): 2 s (144 k-points) and 5 s (486 k-points) on 4 vCPUs (Intel Xeon).", "r²SCAN single point with band energies, 2 runs (4 atoms, 144 k-points): 3 s (bands at 3 k-points) and 7 s (bands at 64 k-points) on 4 vCPUs (Intel Xeon).", "r²SCAN+SOC single point with band energies (4 atoms, 144 k-points, with a search for the band edges over many further k-points): 9 s on 16 vCPUs (Intel Xeon).", "Together these used 72 vCPU-minutes."]}}